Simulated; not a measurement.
{"formula": "Ti6MoPd", "space_group": "I4/mmm", "property": "magnetic moments under pressure", "method": {"name": "r²SCAN, from cells of slightly less and more volume with the shape and atoms relaxed, at 0 K", "program": "dft", "known_error": "In our tests of r²SCAN on three strongly magnetic metals, the net moment's fall with pressure was within 12% of the measured one in two of them, but three times too small in YFe₂, and in 29 crystals whose d ln m/d ln V was 1 or more, another meta-GGA found no magnetic order in half, and typically differed by a factor of two in the rest."}, "notes": ["The remaining notes are on the crystal's structure and ground state.", "r²SCAN can give a metal moments that are too large, or that the real one lacks, and can choose the wrong order."], "values": {"log_moment_slope_with_log_volume": 1.68, "hydrostatic_bulk_modulus_GPa": 131}, "structure": {"cell": {"a": 4.459, "c": 13.217}, "sites": [["Ti", "4e", 0, 0, 0.2451], ["Ti", "8g", 0, 0.5, 0.117], ["Mo", "2a", 0, 0, 0], ["Pd", "2b", 0, 0, 0.5]], "relaxed_in": "r²SCAN", "starting_structure": "a calculated one from the Alexandria database"}, "ground_state": {"method": "r²SCAN", "program": "dft", "energy_above_hull_meV_per_atom": 56, "magnetic_order": "antiferromagnetic"}, "notes_on_the_results": {"notes": ["With 2% less and more volume (steps of 0.02 in ln V), and the shape and atoms relaxed, in the same magnetic order, the pressure changes by +2.73 and −2.52 GPa, which is a bulk modulus of 131 GPa. Each 1% of volume changes a by 0.25% and c by 0.49%.", "The integral of the spin density's size, which is 0.41 μB per atom, changes by −3.28% when squeezed and by +3.45% when stretched, so d ln m/d ln V is 1.68."]}, "run_times": {"this_property": ["r²SCAN relaxation in a fixed cell, 5 runs (8 atoms, 800 k-points, spin-polarised): from 32 s (1 step) to 72 s (3 steps) on 16 vCPUs (Intel Xeon), summing to 4.4 min."]}}